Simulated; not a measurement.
{"material": "amorphous Ti₅₇Te₄₃ oxide", "family": "optical oxide films and glasses", "design": {"base": "Ti", "second": "Te", "second_percent": 43, "third": null, "third_percent": 0, "fourth": null, "fourth_percent": 0}, "nominal_atomic_percent": {"O": 66.67, "Te": 14.33, "Ti": 19.0}, "method": "One cell of this glass, which learned potentials quenched from the melt and DFT then relaxed. One cell's values scatter about the glass's. Springs kept the hot anions from pairing. So fast a quench leaves more disorder than a real glass has, and the composition may really crystallise or unmix. VASP then calculated the cells in r²SCAN+rVV10 at one k-point, without spin. A cell counts as relaxed if no force is over 0.15 eV/Å. A learned potential proposes how the ions follow a strain or a field, and directions in which it slides are pinned. That can leave one cell's modulus a fifth too high. The moduli are Voigt's averages, an upper bound. Neighbours are counted within 1.32 times the cation's usual distance to its three nearest anions, and their means are over the cations. The mean bond length averages each kind of bond's median. The formation energy is from the elements' crystals and molecules, whose runs had their own cutoff and k-meshes, with no correction. The electrons' responses are plain r²SCAN's. The spectrum is of independent electrons on a finer mesh, with the empty bands raised by HSE06's shift. Tauc's line is fitted where α is 30,000 to 200,000 per cm, and no gap is given where it ends well below the cells' lowest transitions. The index is at 633 nm, from ε∞ in a finite field, with that spectrum's dispersion.", "check_against_measurements": {"summary": "Against measurements on dense films and bulk glasses of oxides and oxynitrides, this method's mean error, and its root-mean-square error in a change, were: density 1% low and 5% (45 cases); Young's modulus 18% low and 21% (29 cases); index 1% high and 3% (34 cases); dielectric constant κ 3% low and 37% (76 cases); Tauc gap 13% low and 23% (31 cases, and 1 with no value). Over amorphous materials of all sorts, they were 1% high and 2% for 50 bond lengths, and 1% high and 13% for 53 coordination numbers. No formation energy or thermal conductivity was compared.", "properties": {"density": {"bar": "met", "least_change_taken_as_resolved": "12%"}, "Young's modulus": {"bar": "missed, with an error in a change of 21% (23% among films), against a bar of 11% and 64% for predicting no change", "least_change_taken_as_resolved": "26%"}, "refractive index": {"bar": "missed, with an error in a change of 4.1% among films, against a bar of 3.5% and 19% for predicting no change", "least_change_taken_as_resolved": "7%"}, "dielectric constant κ": {"bar": "missed, with an error in a change of 37% (45% among films), against a bar of 15% and 90% for predicting no change", "least_change_taken_as_resolved": "57%"}, "Tauc gap": {"bar": "missed, with an error in a change of 23%, against a bar of 9% and 39% for predicting no change", "least_change_taken_as_resolved": "26%"}, "mean bond length": {"bar": "missed, with an error in a change of 2.7% among films, against a bar of 2% and 22% for predicting no change", "least_change_taken_as_resolved": "4%"}, "mean coordination number": {"bar": "missed, with an error in a change of 13% (15% among films), against a bar of 10% and 69% for predicting no change", "least_change_taken_as_resolved": "17%"}}}, "atoms_in_the_cell": {"O": 66, "Te": 14, "Ti": 19}, "density_g_per_cm3": 4.698, "youngs_modulus_gpa": 78.946, "mean_coordination": 4.818, "mean_bond_length_angstrom": 1.934, "formation_energy_ev_per_atom": -2.363, "static_dielectric_constant": 24.495, "refractive_index": 2.304, "tauc_gap_ev": 3.566, "bulk_modulus_gpa": 52.256, "shear_modulus_gpa": 31.624, "electronic_dielectric_constant": 4.978, "hse06_gap_between_levels_at_gamma_ev": 3.48, "failures": [], "structure_from_the_learned_potential": {"cubic_cell_side_angstrom": 10.949, "positions_angstrom": {"O": [[5.003, 1.26, 5.298], [3.381, 8.331, 2.151], [1.723, 10.175, 8.898], [3.033, 0.599, 7.072], [9.522, 8.439, 5.459], [0.053, 5.899, 9.995], [10.633, 3.049, 8.905], [0.936, 7.168, 5.304], [9.112, 6.52, 7.979], [2.243, 7.703, 9.434], [6.719, 2.913, 10.675], [4.562, 8.964, 5.552], [3.32, 6.566, 4.11], [1.967, 1.864, 1.865], [9.259, 10.081, 0.898], [6.906, 8.941, 0.623], [5.642, 9.948, 2.928], [2.748, 9.81, 4.02], [4.827, 5.061, 9.488], [8.265, 4.098, 1.534], [10.943, 0.95, 10.688], [4.767, 10.514, 0.159], [6.864, 5.293, 4.28], [4.591, 1.741, 9.444], [8.824, 3.417, 4.486], [7.009, 7.873, 6.105], [2.239, 4.858, 8.953], [8.412, 1.239, 7.342], [9.454, 1.908, 2.374], [4.266, 3.636, 7.479], [7.067, 8.876, 8.63], [8.737, 4.567, 9.859], [6.582, 3.023, 5.944], [6.656, 10.525, 6.803], [0.833, 10.142, 6.233], [2.577, 0.637, 10.773], [7.714, 0.892, 4.32], [9.533, 10.359, 9.004], [2.981, 3.544, 0.101], [4.55, 1.91, 1.374], [4.687, 5.05, 5.547], [6.835, 0.215, 9.767], [4.584, 3.544, 3.649], [4.516, 9.85, 8.532], [8.898, 6.026, 5.446], [0.245, 5.4, 7.075], [0.187, 3.462, 0.77], [4.486, 5.211, 1.869], [5.25, 7.275, 7.855], [4.837, 7.622, 10.605], [5.787, 7.329, 3.601], [0.085, 7.57, 1.346], [0.315, 1.791, 6.263], [10.864, 10.123, 3.592], [7.064, 0.797, 1.392], [0.111, 8.118, 7.798], [8.604, 7.362, 2.941], [9.109, 3.871, 7.1], [3.042, 6.367, 6.938], [2.13, 2.167, 9.007], [6.719, 5.347, 7.192], [1.459, 10.034, 1.493], [2.707, 2.797, 5.492], [7.185, 6.579, 9.738], [10.491, 5.236, 2.822], [2.045, 4.331, 2.646]], "Te": [[8.647, 3.047, 10.945], [9.594, 6.424, 1.571], [10.631, 10.021, 10.586], [1.549, 8.739, 2.923], [7.533, 10.026, 2.044], [1.903, 6.082, 10.333], [1.961, 0.99, 5.576], [5.793, 5.988, 10.845], [0.318, 3.419, 2.678], [2.154, 5.716, 5.409], [7.844, 2.529, 3.089], [1.892, 8.682, 7.72], [3.186, 0.271, 1.601], [10.094, 10.206, 5.276]], "Ti": [[3.573, 3.591, 1.924], [5.53, 8.962, 6.966], [7.885, 4.398, 5.758], [3.317, 0.342, 8.898], [7.823, 10.621, 8.426], [10.342, 6.927, 6.477], [1.368, 2.165, 10.772], [9.935, 2.297, 7.422], [5.748, 1.387, 10.938], [4.529, 3.058, 5.474], [4.788, 5.525, 7.376], [7.322, 6.963, 7.946], [10.154, 4.93, 8.611], [7.582, 7.022, 4.502], [4.465, 8.79, 3.601], [4.945, 5.603, 3.696], [5.682, 9.24, 10.184], [6.737, 1.151, 5.812], [3.5, 3.401, 9.164]]}}, "structure_relaxed_by_dft": {"cubic_cell_side_angstrom": 10.986, "positions_angstrom": {"O": [[4.996, 1.266, 5.346], [3.514, 8.357, 2.169], [1.712, 10.207, 8.92], [3.011, 0.632, 7.138], [9.544, 8.477, 5.476], [0.05, 5.885, 10.001], [10.647, 3.073, 8.852], [0.931, 7.182, 5.329], [9.126, 6.548, 7.987], [2.202, 7.718, 9.41], [6.745, 2.911, 10.671], [4.596, 9.017, 5.584], [3.313, 6.529, 4.128], [2.02, 1.833, 1.886], [9.255, 10.207, 0.83], [6.954, 8.975, 0.643], [5.738, 9.976, 2.965], [2.756, 9.758, 4.038], [4.86, 5.111, 9.532], [8.301, 4.07, 1.516], [0.032, 0.947, 10.702], [4.821, 10.567, 0.195], [6.874, 5.31, 4.305], [4.587, 1.733, 9.499], [8.825, 3.429, 4.508], [7.037, 7.915, 6.144], [2.285, 4.893, 8.988], [8.442, 1.239, 7.371], [9.481, 1.882, 2.42], [4.294, 3.651, 7.543], [7.073, 8.915, 8.657], [8.741, 4.563, 9.862], [6.585, 3.03, 5.995], [6.666, 10.577, 6.849], [0.813, 10.185, 6.248], [2.622, 0.61, 10.836], [7.71, 0.91, 4.353], [9.569, 10.387, 9.031], [3.002, 3.548, 0.118], [4.609, 1.968, 1.38], [4.7, 5.054, 5.596], [6.865, 0.214, 9.793], [4.552, 3.545, 3.716], [4.534, 9.908, 8.586], [8.904, 6.05, 5.466], [0.22, 5.425, 7.095], [0.236, 3.447, 0.778], [4.557, 5.18, 1.909], [5.255, 7.31, 7.867], [4.88, 7.683, 10.589], [5.799, 7.333, 3.666], [10.947, 7.668, 1.295], [0.3, 1.799, 6.223], [0.007, 9.972, 3.577], [7.078, 0.797, 1.406], [0.085, 8.158, 7.799], [8.601, 7.374, 2.952], [9.104, 3.902, 7.102], [3.047, 6.386, 6.932], [2.126, 2.191, 9.094], [6.717, 5.391, 7.209], [1.565, 10.01, 1.507], [2.704, 2.813, 5.577], [7.208, 6.617, 9.757], [10.547, 5.303, 2.752], [2.056, 4.329, 2.648]], "Te": [[8.642, 3.053, 10.945], [9.568, 6.484, 1.544], [10.647, 10.077, 10.603], [1.648, 8.676, 2.913], [7.595, 10.082, 2.038], [1.881, 6.117, 10.335], [1.977, 1.033, 5.622], [5.821, 6.055, 10.863], [0.318, 3.5, 2.678], [2.138, 5.722, 5.433], [7.881, 2.524, 3.096], [1.855, 8.736, 7.727], [3.189, 0.232, 1.631], [10.175, 10.213, 5.211]], "Ti": [[3.623, 3.583, 1.953], [5.535, 9.014, 7.018], [7.872, 4.42, 5.766], [3.323, 0.334, 8.95], [7.853, 10.666, 8.447], [10.354, 6.964, 6.483], [1.418, 2.149, 10.872], [9.946, 2.327, 7.384], [5.751, 1.39, 0.015], [4.549, 3.069, 5.55], [4.783, 5.559, 7.424], [7.341, 7.004, 7.956], [10.151, 4.946, 8.607], [7.598, 7.066, 4.534], [4.553, 8.831, 3.636], [4.961, 5.594, 3.745], [5.738, 9.312, 10.235], [6.737, 1.155, 5.84], [3.511, 3.408, 9.225]]}}, "run_times": ["melt and quench on the learned potential PET-MAD-S 1.6 (with VASP's single points, to correct its pressure), 6 runs (99 to 102 atoms): 7,554 to 10,358 s each on 4 vCPUs (AMD EPYC).", "r²SCAN+rVV10 relaxation in VASP, 6 runs (99 to 102 atoms): 676 to 5,525 s each on 16 vCPUs (AMD EPYC, Intel Xeon).", "r²SCAN response to a field in VASP, 4 runs (99 to 102 atoms): 1,307 to 2,439 s each on 16 vCPUs (AMD EPYC).", "r²SCAN+rVV10 force constants in VASP, 4 runs (99 to 102 atoms): 545 to 670 s each on 16 vCPUs (AMD EPYC, Intel Xeon).", "r²SCAN+rVV10 elastic constants in VASP, 6 runs (99 to 102 atoms): 973 to 2,402 s each on 16 vCPUs (AMD EPYC, Intel Xeon).", "HSE06 levels in VASP, 4 runs (99 to 102 atoms): 204 to 359 s each on 16 vCPUs (AMD EPYC, Intel Xeon).", "r²SCAN optical spectrum in VASP, 4 runs (99 to 102 atoms): 492 to 921 s each on 16 vCPUs (AMD EPYC)."]}